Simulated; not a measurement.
{"property": "adsorption energy", "adsorbate": "OH", "adsorbate_name": "hydroxyl radical", "adsorbate_formula": "HO", "surface": "bare MgO(100)", "series": ["Adsorption of OHx on bare MgO(100), changing the number of H", "Adsorption of the radicals CH3, NH2, OH and F on bare MgO(100), changing the element", "Adsorption of OH on bare oxides, changing the oxide"], "definition": "The energy of the slab with one adsorbate, less those of the relaxed clean slab and the free adsorbate, so that a negative one means binding. It has no zero-point, thermal or spin–orbit term.", "method": "Plane-wave PAW DFT, with a dipole correction and Gaussian smearing of 0.01 eV, extrapolated to none. r²SCAN+rVV10 relaxed the slabs at a cutoff of 570 eV with the Γ point. rev-vdW-DF2, RPBE-D3, HSE06-D3 and ωB97M-V are self-consistent single points on those structures, at 510 eV (570 for ωB97M-V). D3 is the dftd3 library's, with zero damping for RPBE and Becke–Johnson damping for HSE06. The free adsorbate is in a box, at Γ. The DFT code's cutoffs are the middle of a smooth edge, and its single points have its search for lower electronic states. Its runs with the adsorbate are spin-polarised, with the total moment held.", "slab": "The slab was cut from the bulk crystal, with 3 planes, of which the lowest is held. Its back is bare and relaxed. Its cell has 48 Mg and 48 O, and one adsorbate on one side, which is 0.71 per nm².", "search": "The learned potential PET-MAD with D3 proposed poses from 80 starts and 24 further moves. DFT took a few steps in 4 trials, and went on to relax 3. The search was for the whole molecule, and didn't look for its reactions, whose products may lie much lower. Starts were put in contact, so a barrier may lie between the gas and a structure here.", "known_errors": "Against 25 measured energies of small molecules on bare MgO, TiO₂ and ZnO, r²SCAN+rVV10 passed our check. It missed them by 0.12 eV on average (20% of their mean), always binding too strongly, and changes between like cases by 0.08 eV (23%). The other methods' errors in the energies were 9% in rev-vdW-DF2, 17% in RPBE-D3, 24% in HSE06-D3 and 19% in ωB97M-V. None of those adsorbates was a radical or a reactive fragment, so this case counts as unchecked. In 76 adsorptions of molecules on silicon and, less often, its oxide and nitride, mostly weak ones, the mean differences from our values corrected to CCSD(T) were 8% (0.05 eV) for r²SCAN+rVV10, 10% for rev-vdW-DF2, 12% for ωB97M-V, 15% for RPBE-D3 and 17% for HSE06-D3. In 70 random cases, two searches that were at least as thorough as this one differed by over 0.05 eV in five (by up to 1.2 eV, or about 50%), and in a sixth only one of them found a minimum with the molecule whole. So a lower structure is missed in a few per cent or more. In 25 cases, 1.3 to 2 times the area moved the energy by 0.02 eV on average (1%), and 0.19 at most. In 27 cases on nine crystalline faces, a slab half as thick again moved it by 0.01 eV on average (1%) and 0.08 at most, but on rutile TiO₂(110) the thickness moved it by up to 0.3 eV (12%).", "adsorption_energy_eV": {"r²SCAN+rVV10": -1.17, "rev-vdW-DF2": -1.3, "RPBE-D3": -1.13, "HSE06-D3": -0.93, "ωB97M-V": -0.83}, "agreement": "The 5 functionals agree on the sign. They span 0.47 eV, or 40% of r²SCAN+rVV10's value.", "in_r²SCAN+rVV10": {"geometry": {"about": "A bond here is a distance within 0.4 Å of the sum of two covalent radii, or 0.3 Å with H.", "binding": "Its O is bonded to 2 Mg of the surface.", "bonds_to_the_surface": {"adsorbate O to surface Mg (which had bonds to 5 O)": {"ang": [2.21, 2.21], "bond_index_ICOBI": [0.11, 0.11]}}, "height_of_its_lowest_O_over_the_outermost_Mg_and_O_ang": 1.71, "its_most_changed_bonds_free_and_adsorbed_ang": {"O–H": [[0.973, 0.964]]}, "largest_move_in_the_slab_but_for_H_ang": {"O": 0.14}, "shortest_distance_to_its_periodic_images_ang": 11.09}, "parts_of_the_energy_eV": {"straining_the_slab": 0.45, "straining_the_adsorbate": 0.0, "joining_the_two_in_those_shapes": -1.62}, "rVV10's_term_within_the_whole_eV": -0.09, "bader_charges_e": {"net_on_the_adsorbate's_atoms": -0.49, "at_its_closest_bonds_before_and_after": {"adsorbate O": [-0.56, -1.03], "surface Mg (which had bonds to 5 O)": [1.74, 1.76]}}, "dipole_of_the_free_adsorbate_debye": 1.64, "shift_of_the_vacuum_level_on_adsorption_eV": 0.03, "moments_muB": {"free_adsorbate": 1.0, "clean_slab": 0.0, "slab_with_the_adsorbate": 1.0, "of_which_on_the_adsorbate_by_hirshfeld": 0.48, "largest_on_an_atom_of_the_slab": {"O": 0.45}}, "vibrations": {"about": "Harmonic and unscaled. The slab is fixed but for atoms bonded to the adsorbate (unless 6.5 or more times as heavy as their partner), so some modes are partly the slab's. The zero-point change is with all of it fixed. The adsorbed list has only modes with over 12% of their kinetic energy on the adsorbate. Modes against the surface are rough, and those under 100 cm⁻¹ aren't listed.", "free_per_cm": [3716], "adsorbed_per_cm": [3793, 601, 570, 324, 268, 229, 110], "change_of_zero_point_energy_on_adsorption_eV": 0.12}, "structure": {"about": "In Å, from the slab's nearest atom, with z along the outward normal.", "cell_ang": [[11.866, 0.0, 0.0], [0.0, 11.866, 0.0], [0.0, 0.0, 21.0]], "adsorbate": ["O -1.24 0.00 1.76", "H -0.46 0.00 2.32"], "nearest_atoms_of_the_slab": ["O 0.00 0.00 0.00", "Mg -1.64 1.47 0.15", "Mg -1.64 -1.47 0.15", "O -3.15 0.00 -0.02", "Mg 1.41 1.53 0.01", "Mg 1.41 -1.53 0.01", "O -0.11 2.96 0.09", "O -0.11 -2.96 0.09", "O -3.09 2.97 0.08", "O -3.09 -2.97 0.08"]}}, "orbital_levels_from_the_vacuum_eV": {"about": "A thin slab's edges differ from a thick crystal's, and may be those of either face. An empty level within 1.2 eV of the vacuum is left out.", "r²SCAN+rVV10": {"clean_slab_over_the_whole_zone": {"highest_filled": -5.45, "lowest_empty": -1.36}, "free_adsorbate": {"highest_filled": -7.69, "lowest_empty": -5.34}, "with_the_adsorbate_on_the_mesh": {"highest_filled": -5.46, "lowest_empty": -4.02, "shares_of_those_on_the_adsorbate": [0.0, 0.48]}}, "HSE06": {"clean_slab_over_the_whole_zone": {"highest_filled": -6.1, "lowest_empty": -1.22}, "free_adsorbate": {"highest_filled": -8.82, "lowest_empty": -4.72}, "with_the_adsorbate_on_the_mesh": {"highest_filled": -6.12, "lowest_empty": -3.42, "shares_of_those_on_the_adsorbate": [0.0, 0.48]}}}, "runs_below": "They are those on the slab with its adsorbate, and any that ran out of memory. The references' had like inputs, and are left out with their warnings. The first steps were stopped after six on purpose, which the DFT code can call a failure.", "run_times": ["search for poses with the learned potential PET-MAD-S 1.6.0 and D3 (98 atoms): 288 s on 16 vCPUs (Intel Xeon).", "r²SCAN+rVV10 first steps from several poses in the DFT code (98 atoms): 516 s on 8 vCPUs (AMD EPYC).", "r²SCAN+rVV10 relaxation, 3 runs (98 atoms): 151 to 179 s each on 8 vCPUs (AMD EPYC).", "r²SCAN+rVV10 forces at displaced structures, for vibrations, in the DFT code (98 atoms): 1,143 s on 8 vCPUs (AMD EPYC).", "r²SCAN+rVV10 single point (98 atoms): 321 s on 8 vCPUs (AMD EPYC).", "rev-vdW-DF2 and RPBE single points (98 atoms): 387 s on 8 vCPUs (AMD EPYC).", "HSE06 single point (98 atoms): 27 s on one H200.", "ωB97M-V single point (98 atoms): 44 s on one H200."]}